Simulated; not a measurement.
{"material": "amorphous SiO₂/largely crystalline HfO₂ with an oxide layer of 75% Ti and 25% In", "family": "dipole layers between amorphous silica and largely crystalline hafnia", "design": {"dopant": "In", "codopant": "Ti", "share": 75}, "added_cations_1e14_per_cm2": {"In": 1.81, "Ti": 5.44}, "method": "Learned potentials made this structure. NEP89 quenched the two films, and PET-MAD relaxed them, and then, with every mass set to 25 u, melted the middle of the stack at 5000 K, held it at 3200 K for 4.5 ps, cooled it to 1400 K in 9 ps and then to 100 K, and relaxed it. r²SCAN at 500 eV (PAW, Γ point, dipole correction) then relaxed it for up to 12 steps, towards 0.12 eV/Å. Atoms tagged 0 stayed where the potentials put them, and those tagged 2 moved as one body. The undoped stacks' and crystalline oxides' values were calculated beforehand in the DFT code, with the same PAW files. A threshold shift is the vacuum step of a blank, which is the same stack with a layer of HfO₂, less this stack's.", "check_against_measurements": "This method missed its check: for six elements, differences between mean shifts were 0.32 V off, where 0.25 was allowed and predicting no change gives 0.44. That supports a large change's direction, and not its size. The other quantities are unchecked. No measured shift was compared for In. Measured with Ti alone, in other stacks: about +0.25 V for 1 nm of its oxide (Maeng et al., Applied Physics Letters 96, 082905, 2010).", "limits": "There is no silicon channel, gate metal or fixed charge, and the layer was put at the interface by hand. The potentials have no explicit long-range electrostatics. PET-MAD's energies favour large dipoles more than r²SCAN's do, so it probably exaggerates differences between layers. The slab's free faces can set its gap. The melt's height is fixed by an assumed volume for each oxide, which the added thickness mostly repeats.", "note": "This is one small glass. Its step scatters from glass to glass by 0.6 to 1.2 V, depending on the layer, so only the mean of many is a prediction. A state's shares are as the DFT code divides it among the atoms, and another division would give other shares.", "zero_of_the_shifts": "The blank only adds HfO₂ to HfO₂, which should shift nothing, yet its vacuum step lies 0.26 ± 0.05 V from that of the stack with no layer, for an unknown cause. So the zero of these shifts is unsure by about that much, and those from the blank were mostly more negative than the measured ones. This layer's mean shift is negative from the blank and positive from the stack with no layer, so the calculation doesn't show which way it moves a threshold.", "threshold_shift_of_all_cells_V": {"mean": -0.133, "standard_error": 0.06, "cells": 127, "mean_from_the_stack_with_no_layer": 0.128}, "r2SCAN": {"vacuum_step_hafnia_less_silica_eV": -3.082, "slab_gap_eV": 3.135, "highest_filled_state_shares": {"Si": 0.02, "O": 0.94, "Hf": 0.0, "Ti": 0.01, "In": 0.02}, "lowest_empty_state_shares": {"Si": 0.01, "O": 0.21, "Hf": 0.03, "Ti": 0.75, "In": 0.0}, "threshold_shift_V": 0.777, "largest_force_left_eV_per_angstrom": 0.116, "dopants": {"In": {"effective_coordination_number": 5.17, "oxygen_bond_angstrom": 2.143, "share_of_its_oxygens_on_Si": 0.36, "share_of_its_oxygens_on_Hf": 0.45}, "Ti": {"effective_coordination_number": 4.06, "oxygen_bond_angstrom": 1.852, "share_of_its_oxygens_on_Si": 0.52, "share_of_its_oxygens_on_Hf": 0.35}}, "Si_O_Si_bridges": 39, "oxygens_on_one_Si": 18, "O_O_bonds": 0}, "structure_from_the_learned_potentials": {"cell_angstrom": [10.5, 10.5, 29.0], "elements": "Si O Si Si Si O O Si O O Si O O O O O Si O Si O O O O Si O Si Si O O O O Si O O O Si Si Si O O O Si Si Si Si O Si O O O O O O Si O O Si O O O O O O O O O Si O O Si O O Hf Hf O O O O Hf O Hf O O O O O O O Hf O O O O Hf Hf O O O Hf Hf O O Hf Hf O O O Hf O O O O O O O Hf Hf O Hf O O O O O O O O Hf O Hf O Hf Hf O O Hf O Hf O Hf O Hf Hf O O O O O O Ti O O Ti O O O Ti Ti In Ti In O O O O O Ti", "tags": "00010100000110000111010101100011010000111011011010101100001101001110101121222121112211121121222212212221221122112221221111221112121121122122111111111111111111111111111", "positions_angstrom": [[4.517, 4.554, 6.167], [3.075, 4.313, 6.86], [4.161, 9.939, 6.184], [7.647, 10.309, 12.521], [8.043, 7.101, 6.25], [4.676, 2.693, 11.921], [4.951, 3.144, 5.51], [3.866, 0.668, 8.665], [1.1, 3.578, 8.527], [8.564, 9.489, 8.616], [5.426, 1.963, 6.527], [8.7, 7.441, 10.332], [0.719, 1.596, 14.46], [9.339, 2.092, 8.255], [1.422, 2.11, 6.42], [8.844, 5.83, 5.653], [1.598, 0.598, 7.0], [6.039, 2.813, 14.606], [4.924, 1.103, 11.64], [8.32, 9.838, 11.138], [9.036, 8.365, 6.312], [1.132, 7.14, 10.166], [6.899, 2.22, 7.093], [6.323, 7.595, 13.507], [2.257, 0.732, 8.479], [5.385, 7.429, 10.517], [7.948, 8.826, 9.944], [7.51, 6.721, 7.747], [4.508, 1.939, 7.881], [8.569, 0.456, 6.358], [2.275, 6.465, 12.399], [3.697, 0.284, 14.169], [5.689, 4.797, 7.274], [5.398, 8.504, 18.273], [2.621, 10.382, 5.965], [6.006, 6.187, 8.046], [9.541, 4.578, 6.369], [8.461, 1.982, 6.874], [3.781, 7.679, 10.425], [5.757, 6.112, 9.625], [6.324, 8.627, 9.906], [9.264, 9.726, 7.148], [8.246, 1.358, 16.609], [2.146, 8.679, 15.527], [1.624, 3.633, 6.974], [9.679, 2.91, 12.942], [9.686, 1.697, 13.988], [5.227, 0.574, 5.712], [5.798, 7.188, 12.043], [0.638, 4.596, 6.109], [1.992, 7.174, 14.984], [5.017, 7.252, 7.325], [2.501, 9.735, 14.377], [2.559, 6.63, 10.784], [9.304, 4.631, 8.002], [4.519, 5.859, 5.176], [5.155, 7.275, 5.699], [0.322, 10.137, 7.193], [8.877, 0.446, 13.346], [4.035, 0.167, 12.597], [6.736, 7.377, 5.315], [5.111, 7.548, 14.607], [4.384, 8.617, 5.278], [4.37, 9.854, 7.824], [8.19, 10.265, 16.718], [9.646, 3.527, 10.424], [9.151, 3.994, 11.9], [8.979, 3.137, 5.852], [2.99, 5.114, 10.398], [10.008, 3.449, 8.887], [6.496, 0.899, 12.056], [10.001, 5.376, 12.138], [3.647, 2.874, 22.304], [2.06, 6.556, 19.756], [8.89, 1.463, 21.818], [3.649, 1.502, 23.778], [1.9, 3.992, 22.002], [9.146, 1.996, 17.904], [0.148, 2.877, 22.299], [7.193, 2.59, 20.082], [5.305, 1.486, 19.519], [6.826, 1.995, 17.009], [5.396, 1.463, 21.818], [3.645, 6.762, 23.749], [1.506, 4.992, 18.673], [0.136, 7.496, 20.071], [7.778, 4.936, 16.492], [1.902, 9.248, 21.99], [5.342, 6.74, 19.52], [3.768, 0.166, 20.129], [7.148, 4.322, 23.822], [9.272, 4.679, 18.952], [3.644, 4.32, 23.824], [0.151, 8.132, 22.27], [5.396, 5.47, 23.388], [8.896, 3.989, 22.007], [6.956, 7.737, 16.528], [3.653, 9.558, 23.808], [8.9, 0.207, 23.396], [0.244, 8.767, 18.139], [5.395, 3.99, 22.012], [0.15, 4.322, 23.817], [7.15, 8.128, 22.274], [4.909, 2.028, 16.059], [0.147, 6.762, 23.742], [5.393, 6.717, 21.796], [1.568, 10.235, 18.766], [8.754, 6.457, 19.682], [5.405, 9.246, 21.993], [1.9, 6.722, 21.792], [0.549, 3.66, 16.242], [7.441, 6.561, 14.068], [7.145, 1.504, 23.779], [0.152, 9.559, 23.808], [0.149, 1.503, 23.769], [8.712, 1.166, 19.77], [3.652, 8.129, 22.272], [7.145, 6.762, 23.75], [0.187, 3.502, 18.128], [3.796, 5.436, 19.818], [5.222, 3.21, 18.267], [9.977, 6.22, 15.09], [8.892, 6.718, 21.793], [7.154, 9.559, 23.813], [6.902, 5.502, 19.452], [3.608, 2.736, 20.154], [6.908, 0.171, 19.331], [1.899, 5.47, 23.381], [4.387, 0.728, 17.811], [7.145, 2.876, 22.305], [0.112, 2.267, 20.082], [7.481, 9.039, 18.146], [8.897, 5.47, 23.383], [1.987, 2.527, 18.207], [7.232, 7.91, 20.056], [5.402, 0.208, 23.397], [1.903, 1.465, 21.817], [3.425, 4.057, 18.267], [8.9, 9.247, 21.991], [1.903, 0.208, 23.394], [8.812, 2.046, 15.307], [2.07, 1.357, 19.794], [3.506, 9.406, 18.527], [6.975, 9.09, 13.349], [4.971, 0.203, 15.161], [3.41, 3.534, 16.304], [3.507, 8.72, 16.508], [2.014, 7.794, 18.253], [9.326, 9.882, 19.13], [5.084, 7.542, 16.421], [3.653, 7.977, 20.149], [4.449, 0.692, 10.156], [0.843, 6.361, 13.846], [4.936, 4.935, 13.284], [1.731, 4.335, 13.825], [0.046, 7.762, 12.851], [10.181, 7.018, 11.283], [1.795, 3.023, 15.076], [7.24, 3.878, 18.174], [8.26, 6.404, 15.693], [3.204, 4.444, 12.312], [0.783, 9.117, 16.29], [3.275, 1.824, 14.567], [9.028, 7.534, 17.949], [4.699, 6.1, 17.517], [7.566, 4.123, 12.077], [6.026, 3.626, 13.027]]}, "structure_after_r2SCAN": {"cell_angstrom": [10.5, 10.5, 29.0], "elements": "Si O Si Si Si O O Si O O Si O O O O O Si O Si O O O O Si O Si Si O O O O Si O O O Si Si Si O O O Si Si Si Si O Si O O O O O O Si O O Si O O O O O O O O O Si O O Si O O Hf Hf O O O O Hf O Hf O O O O O O O Hf O O O O Hf Hf O O O Hf Hf O O Hf Hf O O O Hf O O O O O O O Hf Hf O Hf O O O O O O O O Hf O Hf O Hf Hf O O Hf O Hf O Hf O Hf Hf O O O O O O Ti O O Ti O O O Ti Ti In Ti In O O O O O Ti", "tags": "00010100000110000111010101100011010000111011011010101100001101001110101121222121112211121121222212212221221122112221221111221112121121122122111111111111111111111111111", "positions_angstrom": [[4.517, 4.554, 6.167], [3.075, 4.313, 6.86], [4.161, 9.939, 6.184], [7.659, 10.44, 12.514], [8.043, 7.101, 6.25], [4.65, 2.755, 11.914], [4.951, 3.144, 5.51], [3.866, 0.668, 8.665], [1.1, 3.578, 8.527], [8.564, 9.489, 8.616], [5.426, 1.963, 6.527], [8.732, 7.535, 10.426], [0.755, 1.668, 14.483], [9.339, 2.092, 8.255], [1.422, 2.11, 6.42], [8.844, 5.83, 5.653], [1.598, 0.598, 7.0], [6.076, 2.852, 14.593], [4.919, 1.166, 11.636], [8.332, 9.963, 11.135], [9.036, 8.365, 6.312], [1.185, 7.256, 10.249], [6.899, 2.22, 7.093], [6.392, 7.705, 13.52], [2.257, 0.732, 8.479], [5.44, 7.464, 10.544], [7.971, 8.898, 9.976], [7.51, 6.721, 7.747], [4.508, 1.939, 7.881], [8.569, 0.456, 6.358], [2.337, 6.535, 12.464], [3.751, 0.325, 14.206], [5.689, 4.797, 7.274], [5.456, 8.596, 18.335], [2.621, 10.382, 5.965], [6.006, 6.187, 8.046], [9.541, 4.578, 6.369], [8.461, 1.982, 6.874], [3.839, 7.742, 10.498], [5.778, 6.151, 9.639], [6.354, 8.681, 9.946], [9.264, 9.726, 7.148], [8.308, 1.479, 16.658], [2.209, 8.725, 15.583], [1.624, 3.633, 6.974], [9.729, 3.025, 12.989], [9.722, 1.797, 14.011], [5.227, 0.574, 5.712], [5.88, 7.232, 12.072], [0.638, 4.596, 6.109], [2.067, 7.209, 15.074], [5.017, 7.252, 7.325], [2.562, 9.764, 14.416], [2.608, 6.712, 10.841], [9.304, 4.631, 8.002], [4.519, 5.859, 5.176], [5.155, 7.275, 5.699], [0.322, 10.137, 7.193], [8.879, 0.576, 13.357], [4.076, 0.231, 12.634], [6.736, 7.377, 5.315], [5.19, 7.636, 14.639], [4.384, 8.617, 5.278], [4.37, 9.854, 7.824], [8.252, 10.386, 16.79], [9.656, 3.536, 10.434], [9.199, 4.063, 11.898], [8.979, 3.137, 5.852], [3.001, 5.191, 10.444], [10.008, 3.449, 8.887], [6.504, 1.031, 12.057], [10.074, 5.435, 12.124], [3.698, 2.948, 22.362], [2.116, 6.647, 19.81], [8.941, 1.537, 21.876], [3.7, 1.576, 23.836], [1.951, 4.066, 22.06], [9.202, 2.11, 17.954], [0.199, 2.951, 22.357], [7.247, 2.689, 20.15], [5.361, 1.582, 19.575], [6.882, 2.119, 17.038], [5.447, 1.537, 21.876], [3.696, 6.836, 23.807], [1.567, 5.098, 18.711], [0.192, 7.597, 20.139], [7.807, 5.082, 16.545], [1.953, 9.322, 22.048], [5.397, 6.83, 19.56], [3.826, 0.264, 20.176], [7.199, 4.396, 23.88], [9.324, 4.791, 19.002], [3.695, 4.394, 23.882], [0.202, 8.206, 22.328], [5.447, 5.544, 23.446], [8.947, 4.063, 22.065], [7.021, 7.87, 16.577], [3.704, 9.632, 23.866], [8.951, 0.281, 23.454], [0.31, 8.881, 18.203], [5.446, 4.064, 22.07], [0.201, 4.396, 23.875], [7.201, 8.202, 22.332], [4.971, 2.088, 16.069], [0.198, 6.836, 23.8], [5.444, 6.791, 21.854], [1.628, 10.339, 18.817], [8.815, 6.567, 19.733], [5.456, 9.32, 22.051], [1.951, 6.796, 21.85], [0.613, 3.738, 16.292], [7.555, 6.738, 14.105], [7.196, 1.578, 23.837], [0.203, 9.633, 23.866], [0.2, 1.577, 23.827], [8.766, 1.272, 19.822], [3.703, 8.203, 22.33], [7.196, 6.836, 23.808], [0.251, 3.615, 18.169], [3.851, 5.536, 19.849], [5.279, 3.315, 18.349], [10.052, 6.28, 15.169], [8.943, 6.792, 21.85], [7.205, 9.633, 23.871], [6.959, 5.608, 19.508], [3.652, 2.828, 20.221], [6.963, 0.282, 19.379], [1.95, 5.544, 23.438], [4.463, 0.817, 17.866], [7.196, 2.95, 22.363], [0.166, 2.371, 20.149], [7.535, 9.149, 18.196], [8.948, 5.544, 23.441], [2.04, 2.627, 18.263], [7.293, 8.003, 20.115], [5.454, 0.282, 23.455], [1.954, 1.539, 21.874], [3.485, 4.154, 18.297], [8.951, 9.321, 22.049], [1.954, 0.282, 23.452], [8.876, 2.146, 15.348], [2.12, 1.458, 19.848], [3.573, 9.505, 18.582], [6.975, 9.224, 13.337], [5.025, 0.249, 15.202], [3.486, 3.588, 16.342], [3.563, 8.79, 16.566], [2.07, 7.891, 18.32], [9.379, 9.992, 19.198], [5.16, 7.637, 16.448], [3.707, 8.067, 20.211], [4.445, 0.708, 10.167], [0.923, 6.425, 13.899], [5.013, 4.977, 13.285], [1.798, 4.388, 13.869], [0.11, 7.811, 12.95], [10.231, 7.114, 11.342], [1.843, 3.075, 15.112], [7.286, 3.995, 18.217], [8.35, 6.53, 15.738], [3.256, 4.494, 12.338], [0.853, 9.185, 16.35], [3.313, 1.855, 14.626], [9.09, 7.643, 18.005], [4.783, 6.195, 17.562], [7.613, 4.206, 12.091], [6.066, 3.645, 12.995]]}, "run_times": ["melt and quench of 2 cells with the learned potential PET-MAD, 64 runs (167 atoms): 2,274 to 6,223 s each on 4 vCPUs (AMD EPYC, Intel Xeon).", "r²SCAN relaxation, 128 runs (167 atoms): 106 to 886 s each on 16 vCPUs (AMD EPYC, Intel Xeon).", "HSE06 single point, 4 runs (167 atoms): 436 to 831 s each on 16 vCPUs (AMD EPYC, Intel Xeon)."]}